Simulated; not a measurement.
{"material": "amorphous SiO₂/largely crystalline HfO₂ with an oxide layer of Ce, at 3.6×10¹⁴ cations/cm²", "family": "thinner and thicker dipole layers between amorphous silica and largely crystalline hafnia", "design": {"dopant": "Ce", "codopant": null, "share": 50, "cations": 4}, "added_cations_1e14_per_cm2": {"Ce": 3.63}, "method": "Learned potentials made this structure. NEP89 quenched the two films, and PET-MAD relaxed them, and then, with every mass set to 25 u, melted the middle of the stack at 5000 K, held it at 3200 K for 4.5 ps, cooled it to 1400 K in 9 ps and then to 100 K, and relaxed it. r²SCAN at 500 eV (PAW, Γ point, dipole correction) then relaxed it for up to 12 steps, towards 0.12 eV/Å. Atoms tagged 0 stayed where the potentials put them, and those tagged 2 moved as one body. The undoped stacks' and crystalline oxides' values were calculated beforehand in the DFT code, with the same PAW files. A threshold shift is the vacuum step of a blank, which is the same stack with a layer of HfO₂, less this stack's. The blank's layer has as many cations as this one. What HSE06 adds to the blank is taken from a blank with eight. No cell was tested for whether bonds still join the silica to the hafnia.", "check_against_measurements": "At this dose the method failed its check. With La, Al and Y, mean shifts from the blank were 0.165 V off, where predicting no shift gives 0.166, though the three came out in the measured order. From the stack with no layer, which wasn't the check's zero, they were 0.05 V off. The measured values were interpolated or scaled from other doses, and the other elements and quantities are unchecked at this one. No measured shift was compared for Ce.", "limits": "There is no silicon channel, gate metal or fixed charge, and the layer was put at the interface by hand. The potentials have no explicit long-range electrostatics. PET-MAD's energies favour large dipoles more than r²SCAN's do, so it probably exaggerates differences between layers. The slab's free faces can set its gap. The melt's height is fixed by an assumed volume for each oxide, which the added thickness mostly repeats.", "note": "This is one small glass. Its step scatters from glass to glass by 0.6 to 1.2 V, depending on the layer, so only the mean of many is a prediction. A state's shares are as the DFT code divides it among the atoms, and another division would give other shares.", "zero_of_the_shifts": "The blank only adds HfO₂ to HfO₂, which should shift nothing, yet its vacuum step lies 0.21 ± 0.05 V from that of the stack with no layer, for an unknown cause. So the zero of these shifts is unsure by about that much, and those from the blank were mostly more negative than the measured ones.", "threshold_shift_of_all_cells_V": {"mean": -0.343, "standard_error": 0.061, "cells": 125, "mean_from_the_stack_with_no_layer": -0.133}, "r2SCAN": {"vacuum_step_hafnia_less_silica_eV": -1.087, "slab_gap_eV": 0.324, "highest_filled_state_shares": {"O": 0.62, "Si": 0.0, "Hf": 0.01, "Ce": 0.37}, "lowest_empty_state_shares": {"O": 0.06, "Si": 0.0, "Hf": 0.0, "Ce": 0.94}, "threshold_shift_V": 0.101, "largest_force_left_eV_per_angstrom": 0.111, "dopants": {"Ce": {"effective_coordination_number": 3.8, "oxygen_bond_angstrom": 2.158, "share_of_its_oxygens_on_Si": 0.53, "share_of_its_oxygens_on_Hf": 0.53}}, "Si_O_Si_bridges": 43, "oxygens_on_one_Si": 10, "O_O_bonds": 0}, "structure_from_the_learned_potentials": {"cell_angstrom": [10.5, 10.5, 28.0], "elements": "O O Si O O O O O O Si Si O Si Si Si O O O Si O O O Si O O O Si Si O O Si O O O Si O Si O O Si O O O O O Si O Si O Si Si O O Si Si Si O O O O O Si O O O O Si Si O O O O Hf Hf O Hf O O Hf O Hf O O Hf Hf O Hf O Hf O O O O O O Hf O O O O O Hf O Hf O O Hf Hf O O Hf O O O O O O O O O Hf O O O O Hf O O Hf Hf Hf O O Hf O Hf Hf O O O O O Hf O Ce O Ce O O O O Ce O O Ce O", "tags": "100001000111110101000100000111101001000111011101100111001001000100101010111212121111222121222211111122111121212122212122121122121111222222221122111111111111", "positions_angstrom": [[5.44, 4.23, 10.281], [2.27, 1.735, 8.465], [4.449, 5.534, 6.267], [8.019, 7.15, 5.275], [8.524, 3.012, 6.499], [10.232, 5.31, 10.46], [5.318, 6.712, 5.526], [0.569, 9.319, 8.715], [6.514, 10.289, 7.765], [2.956, 0.778, 9.598], [2.536, 7.05, 11.496], [5.905, 8.567, 9.864], [10.482, 2.88, 12.836], [2.475, 1.004, 12.593], [6.81, 8.898, 8.582], [9.382, 10.073, 13.75], [5.598, 1.404, 5.902], [8.331, 9.051, 9.198], [6.651, 0.181, 6.167], [6.735, 7.722, 7.473], [9.37, 0.597, 7.918], [2.796, 10.207, 13.511], [8.494, 4.187, 7.612], [1.124, 5.967, 8.39], [9.398, 8.479, 6.966], [2.342, 7.92, 7.244], [1.857, 1.486, 6.877], [9.482, 3.884, 10.288], [4.455, 1.231, 9.997], [0.541, 6.435, 15.039], [6.483, 3.699, 11.455], [7.057, 4.287, 8.312], [3.828, 7.972, 11.264], [2.818, 5.676, 6.173], [5.484, 4.293, 8.657], [1.398, 8.278, 17.12], [4.62, 2.615, 6.4], [8.17, 0.663, 5.73], [8.886, 5.684, 7.196], [5.328, 8.545, 11.373], [1.217, 7.557, 10.635], [6.106, 7.634, 12.456], [1.88, 10.378, 6.645], [5.353, 10.105, 11.914], [10.205, 2.761, 11.206], [1.074, 6.049, 9.985], [4.791, 5.529, 7.863], [2.146, 6.35, 14.542], [4.793, 0.449, 17.009], [1.972, 9.331, 7.879], [1.638, 6.504, 6.924], [7.991, 4.08, 10.946], [1.331, 2.002, 13.122], [6.885, 7.674, 13.923], [9.27, 1.555, 6.595], [6.573, 7.714, 5.853], [2.492, 5.575, 10.711], [0.367, 1.914, 6.318], [4.869, 4.063, 5.668], [6.444, 2.025, 11.518], [4.868, 2.918, 8.001], [9.285, 6.987, 6.313], [3.149, 9.836, 8.871], [6.015, 4.147, 12.93], [9.59, 3.572, 8.64], [6.321, 9.27, 5.38], [5.095, 1.153, 11.467], [9.541, 9.507, 8.222], [2.165, 0.658, 11.016], [3.066, 2.214, 6.08], [2.205, 6.909, 13.031], [0.346, 6.641, 5.922], [4.9, 4.433, 18.577], [8.442, 4.434, 18.501], [10.11, 0.564, 19.044], [3.152, 0.828, 21.188], [6.639, 0.591, 18.959], [8.401, 9.919, 20.709], [4.894, 9.697, 18.608], [6.65, 7.514, 22.722], [10.16, 1.821, 17.475], [4.927, 3.089, 16.924], [10.104, 5.831, 19.028], [6.643, 1.86, 17.298], [10.151, 6.075, 21.199], [3.147, 4.701, 22.673], [8.405, 3.41, 22.296], [4.835, 5.823, 17.145], [4.903, 8.662, 22.293], [8.826, 5.533, 16.741], [1.403, 7.191, 20.907], [4.9, 1.946, 20.902], [4.902, 7.193, 20.904], [3.149, 9.951, 22.656], [8.436, 2.914, 17.022], [8.389, 9.584, 18.507], [9.231, 2.488, 13.787], [3.19, 8.545, 18.863], [6.46, 9.182, 14.472], [8.432, 8.07, 17.031], [10.15, 7.513, 22.722], [3.152, 6.074, 21.199], [3.149, 0.581, 19.022], [1.431, 4.375, 18.623], [6.454, 1.738, 15.157], [8.442, 0.427, 16.923], [6.65, 6.078, 21.196], [3.042, 1.826, 17.268], [10.155, 2.261, 22.716], [6.495, 6.663, 15.145], [8.402, 8.665, 22.294], [3.091, 7.436, 15.34], [8.406, 4.67, 20.716], [1.406, 1.945, 20.897], [1.397, 9.917, 20.709], [8.405, 7.156, 13.591], [6.654, 9.957, 22.665], [10.13, 8.545, 18.839], [4.907, 9.918, 20.71], [10.156, 4.703, 22.674], [1.399, 9.662, 18.596], [3.151, 2.258, 22.722], [6.8, 5.843, 18.856], [1.305, 2.999, 17.042], [4.897, 4.667, 20.717], [4.901, 3.41, 22.298], [6.66, 3.322, 18.757], [6.652, 4.704, 22.667], [3.141, 7.083, 17.428], [6.563, 7.104, 17.176], [10.267, 7.052, 17.364], [3.194, 5.786, 19.122], [8.4, 7.194, 20.905], [10.153, 0.826, 21.189], [6.651, 2.264, 22.718], [1.402, 8.661, 22.294], [6.651, 0.828, 21.191], [3.154, 7.511, 22.725], [10.151, 9.955, 22.664], [8.403, 1.945, 20.903], [1.362, 0.52, 17.089], [10.131, 3.276, 18.902], [1.404, 3.41, 22.295], [1.402, 4.666, 20.714], [9.206, 5.397, 14.412], [6.614, 8.558, 18.72], [4.521, 3.445, 14.551], [3.981, 1.799, 12.523], [3.423, 1.804, 15.228], [1.51, 5.784, 17.255], [0.146, 4.467, 13.192], [4.19, 9.666, 15.043], [2.938, 4.901, 14.614], [4.88, 8.378, 16.932], [8.036, 0.597, 14.369], [3.178, 3.28, 18.746]]}, "structure_after_r2SCAN": {"cell_angstrom": [10.5, 10.5, 28.0], "elements": "O O Si O O O O O O Si Si O Si Si Si O O O Si O O O Si O O O Si Si O O Si O O O Si O Si O O Si O O O O O Si O Si O Si Si O O Si Si Si O O O O O Si O O O O Si Si O O O O Hf Hf O Hf O O Hf O Hf O O Hf Hf O Hf O Hf O O O O O O Hf O O O O O Hf O Hf O O Hf Hf O O Hf O O O O O O O O O Hf O O O O Hf O O Hf Hf Hf O O Hf O Hf Hf O O O O O Hf O Ce O Ce O O O O Ce O O Ce O", "tags": "100001000111110101000100000111101001000111011101100111001001000100101010111212121111222121222211111122111121212122212122121122121111222222221122111111111111", "positions_angstrom": [[5.453, 4.264, 10.274], [2.27, 1.735, 8.465], [4.449, 5.534, 6.267], [8.019, 7.15, 5.275], [8.524, 3.012, 6.499], [10.253, 5.384, 10.44], [5.318, 6.712, 5.526], [0.569, 9.319, 8.715], [6.514, 10.289, 7.765], [2.992, 0.79, 9.579], [2.538, 7.17, 11.443], [5.874, 8.581, 9.828], [10.666, 3.084, 12.818], [2.596, 1.151, 12.565], [6.81, 8.898, 8.582], [9.792, 10.284, 13.545], [5.598, 1.404, 5.902], [8.327, 9.053, 9.198], [6.651, 0.181, 6.167], [6.735, 7.722, 7.473], [9.37, 0.597, 7.918], [2.928, 10.366, 13.501], [8.494, 4.187, 7.612], [1.124, 5.967, 8.39], [9.398, 8.479, 6.966], [2.342, 7.92, 7.244], [1.857, 1.486, 6.877], [9.552, 3.939, 10.263], [4.516, 1.222, 9.923], [0.699, 6.716, 14.982], [6.568, 3.752, 11.372], [7.057, 4.287, 8.312], [3.812, 8.117, 11.251], [2.818, 5.676, 6.173], [5.484, 4.293, 8.657], [1.734, 8.579, 16.918], [4.62, 2.615, 6.4], [8.17, 0.663, 5.73], [8.886, 5.684, 7.196], [5.327, 8.621, 11.332], [1.217, 7.633, 10.577], [6.12, 7.699, 12.39], [1.88, 10.378, 6.645], [5.42, 10.18, 11.876], [10.322, 2.879, 11.213], [1.099, 6.111, 9.974], [4.791, 5.529, 7.863], [2.329, 6.559, 14.48], [5.072, 0.707, 16.802], [1.972, 9.331, 7.879], [1.638, 6.504, 6.924], [8.061, 4.14, 10.89], [1.538, 2.238, 13.088], [7.108, 7.866, 13.698], [9.27, 1.555, 6.595], [6.573, 7.714, 5.853], [2.531, 5.676, 10.694], [0.367, 1.914, 6.318], [4.869, 4.063, 5.668], [6.532, 2.086, 11.412], [4.868, 2.918, 8.001], [9.285, 6.987, 6.313], [3.149, 9.836, 8.871], [6.172, 4.265, 12.839], [9.59, 3.572, 8.64], [6.321, 9.27, 5.38], [5.182, 1.216, 11.375], [9.541, 9.507, 8.222], [2.239, 0.742, 11.02], [3.066, 2.214, 6.08], [2.169, 7.049, 12.961], [0.346, 6.641, 5.922], [5.205, 4.735, 18.366], [8.738, 4.724, 18.308], [10.41, 0.878, 18.793], [3.486, 1.15, 20.95], [6.964, 0.889, 18.702], [8.736, 10.241, 20.471], [5.249, 9.967, 18.395], [6.984, 7.836, 22.485], [10.471, 2.149, 17.226], [5.177, 3.373, 16.712], [10.449, 6.131, 18.778], [6.967, 2.163, 17.028], [10.485, 6.397, 20.961], [3.482, 5.023, 22.435], [8.739, 3.732, 22.058], [5.208, 6.134, 16.946], [5.237, 8.984, 22.056], [8.965, 5.918, 16.602], [1.737, 7.513, 20.669], [5.234, 2.268, 20.665], [5.236, 7.515, 20.667], [3.483, 10.274, 22.418], [8.74, 3.254, 16.787], [8.72, 9.916, 18.278], [9.468, 2.69, 13.814], [3.546, 8.853, 18.623], [6.722, 9.371, 14.25], [8.782, 8.447, 16.762], [10.484, 7.835, 22.484], [3.486, 6.396, 20.962], [3.477, 0.883, 18.804], [1.742, 4.692, 18.395], [6.618, 1.965, 14.965], [8.732, 0.758, 16.681], [6.985, 6.4, 20.958], [3.333, 2.112, 17.124], [10.489, 2.583, 22.478], [6.925, 6.833, 14.943], [8.736, 8.987, 22.056], [3.353, 7.671, 15.136], [8.741, 4.992, 20.478], [1.74, 2.267, 20.659], [1.731, 10.239, 20.471], [8.608, 7.427, 13.222], [6.988, 10.279, 22.428], [10.45, 8.858, 18.613], [5.241, 10.24, 20.472], [10.49, 5.025, 22.436], [1.72, 9.961, 18.375], [3.486, 2.58, 22.485], [7.127, 6.153, 18.688], [1.632, 3.307, 16.824], [5.231, 4.989, 20.479], [5.235, 3.732, 22.06], [6.955, 3.626, 18.503], [6.986, 5.026, 22.43], [3.496, 7.377, 17.206], [6.977, 7.354, 16.986], [10.588, 7.378, 17.139], [3.523, 6.096, 18.882], [8.734, 7.516, 20.667], [10.488, 1.148, 20.952], [6.986, 2.586, 22.481], [1.736, 8.983, 22.056], [6.986, 1.15, 20.953], [3.488, 7.833, 22.487], [10.485, 10.277, 22.426], [8.737, 2.267, 20.665], [1.671, 0.823, 16.89], [10.447, 3.58, 18.66], [1.738, 3.732, 22.057], [1.736, 4.988, 20.476], [9.357, 5.743, 14.266], [6.962, 8.834, 18.484], [4.747, 3.607, 14.42], [4.112, 1.905, 12.429], [3.69, 1.9, 15.066], [1.861, 6.085, 17.015], [0.306, 4.682, 13.131], [4.534, 10.036, 14.892], [3.125, 5.118, 14.538], [5.235, 8.672, 16.651], [8.395, 0.715, 14.2], [3.482, 3.588, 18.561]]}, "run_times": ["melt and quench of 2 cells with the learned potential PET-MAD, 64 runs (156 atoms): 2,606 to 5,207 s each on 4 vCPUs (AMD EPYC, Intel Xeon).", "r²SCAN relaxation, 128 runs (156 atoms): 310 to 4,120 s each on 16 vCPUs (AMD EPYC, Intel Xeon).", "HSE06 single point, 4 runs (156 atoms): 414 to 1,351 s each on 16 vCPUs (AMD EPYC)."]}